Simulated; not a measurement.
{"formula": "Ba2MnB6O12", "space_group": "R-3", "property": "lattice thermal conductivity", "of": {"temperature_K": 300}, "method": {"name": "the phonons' Boltzmann equation with three-phonon, four-phonon and isotope scattering but none by spins, and wave-like tunnelling between branches, on forces from r²SCAN+U", "program": "The DFT code, phono3py 4.13 and FourPhonon 1.3, with our own scripts for the force constants", "known_error": "Our test against measurement left out runs that failed such a check."}, "notes": ["The forces are those of the ferromagnetic state that was calculated, at 0 K. Heat that the spins carry is left out, and so is their scattering of phonons. That scattering would lower the lattice's part, above all where the spins are disordered. In our test at 300 K, MnF₂, MnO and MnTe, and NiO and Fe₂O₃ with a U, came out at 0.7 to 1.4 times their measured conductivities, but Cr₂O₃ at 3.4 times.", "An element's sites are numbered in the order in which the structure lists them.", "Wavevectors q are in the reciprocal axes of the conventional cell.", "The remaining notes are on the crystal's structure and ground state.", "In our tests on oxides of divalent Mn or Ni, the gap in r²SCAN with a U was mostly too narrow, by up to 1.8 eV.", "r²SCAN+U can choose the wrong magnetic order, or give one to a crystal that really has none."], "caution": "Some of these results are doubtful; see the notes after them.", "values": {"conductivity_W_per_m_K": null}, "structure": {"cell": {"a": 7.118, "c": 16.92}, "sites": [["Ba", "6c", 0, 0, 0.2105], ["Mn", "3a", 0, 0, 0], ["B", "18f", 0.0522, 0.2217, 0.5874], ["O", "18f", 0.0022, 0.7598, 0.0828], ["O", "18f", 0.0497, 0.2133, 0.4113]], "relaxed_in": "r²SCAN+U (U = 1.7 eV on Mn)", "starting_structure": "a measured one from the Crystallography Open Database"}, "ground_state": {"method": "r²SCAN+U", "program": "dft", "energy_above_hull_meV_per_atom": 0, "magnetic_order": "ferromagnetic", "kind_of_order_is_decided_in_this_method": false}, "notes_on_the_results": {"notes": ["The conductivity isn't settled, since the mesh of phonons is too coarse for it.", "The solution itself came to 2.26 W/(m K), as a mean over directions. That and the figures below may be far off, and count as no values. The force constants were fitted to the forces in 68 randomly displaced supercells, with Born charges found by perturbation theory with PBEsol+U, on the crystal as relaxed in that, with a U of 3.9 eV on Mn.", "By direction, the solution came to 2.44 W/(m K) in the plane of a and b, and 1.91 along c. These values by direction aren't settled, since the mesh of phonons is too coarse for them.", "The heat capacity is 2.12 MJ/(m³ K). In displacements as large as classical thermal motion's, the cubic forces are 13% of the harmonic ones. The strongest bonds set that figure, which says little of a loosely held atom. Over all the modes, most of which carry little heat, the phonons' widths are on average 4.3% of their frequencies, and would be 2.3% without four-phonon scattering. Four-phonon collisions make 19% of the scattering of those that carry the heat.", "Half of the heat is carried by phonons below 51 cm⁻¹, and nine tenths below 101, in a spectrum that reaches 1538 and whose widest gap runs from 783 to 964. Half is carried by free paths of over 30 nm, in modes that hold 0.58% of the heat capacity. Half is carried by phonons that are faster than 2.9 km/s, and half by those that live longer than 5.8 ps. These medians follow whichever modes still carry the heat, so more scattering can raise them.", "By frequency, 28% of the heat is carried below 40 cm⁻¹, and from there, in steps of 20 cm⁻¹, the shares are 29, 30, 3, 1, 2, 1, 1 and 1%, with 4% above 200. By branch, counted from the lowest at each wavevector, the first 6 carry 23, 34, 30, 2, 1 and 1%, and the other 57 together 9%.", "These are the 8 modes with the largest shares of the heat on this mesh of 225 wavevectors, each with its number of equivalent wavevectors, its frequency, speed and lifetime, and their joint share: branch 2 at q = (1/5, 0, 0), ×6, 42 cm⁻¹, 3.5 km/s, 14 ps, 8.4%; branch 3 at q = (1/5, 0, 0), ×6, 69 cm⁻¹, 5.5 km/s, 5.8 ps, 8.3%; branch 3 at q = (0, 0, 1/3), ×2, 27 cm⁻¹, 4.1 km/s, 52 ps, 7.7%; branch 2 at q = (0, 1/5, 1/3), ×6, 40 cm⁻¹, 3.4 km/s, 15 ps, 6.4%; branch 3 at q = (1/5, 0, 1/3), ×6, 68 cm⁻¹, 5.2 km/s, 5.8 ps, 5.9%; branch 2 at q = (1/5, 0, 1/3), ×6, 46 cm⁻¹, 3.4 km/s, 9.6 ps, 4.1%; branch 1 at q = (1/5, 0, 1/3), ×6, 32 cm⁻¹, 2.9 km/s, 12 ps, 3.7%; branch 1 at q = (0, 1/5, 1/3), ×6, 30 cm⁻¹, 2.9 km/s, 10 ps, 3.2%. The modes nearest Γ also stand for the longer waves that the mesh misses, so their shares, and those of the lowest frequencies, depend on the mesh. The four-phonon rates are sampled at random, so the lifetime and share of a mode that is scattered mostly that way can be far off.", "It would be 27% higher without four-phonon scattering, 1% higher with one isotope of each element, and the same by relaxation times. Tunnelling between modes gives 14% of it, or 0.32 W/(m K), which is left out of the shares of the heat above. Our own correction for the longest sound waves, which phono3py's mesh samples poorly, gives 17% of the conductivity. In grains of 100 nm, whose walls scatter every phonon, it is 1.75 W/(m K), or 77% as much. Of the heat in those grains, tunnelling aside, half is carried below 60 cm⁻¹ and nine tenths below 130, and the lowest three branches carry 82%. Tunnelling isn't calculated again for the mean values without four-phonon scattering, with one isotope of each element and in grains, but is held at 0.32 W/(m K).", "By the fitted force constants, the lowest optical mode at Γ is 94 cm⁻¹, moving the atoms mostly along c, with 98% of its kinetic energy on Ba; and the lowest mode of the waves that double the cell, at q = (0, 0, 3/2), is 46 cm⁻¹, moving the atoms mostly perpendicular to c, with 69% of its kinetic energy on Ba and 23% on O (13% on O2 and 10% on O1).", "At 300 K its phonons are strongly damped. Heat then also shifts their frequencies, which is left out, and can change the value by a third or more. The widths and the four-phonon share may be too high, and the conductivity too low, since the crystal has stiff bonds, with phonons up to 1538 cm⁻¹, and where such bonds swing, as in a molecular ion, this method can overstate four-phonon scattering.", "A separate calculation of its harmonic spectrum, by frozen waves, found no imaginary mode at its own wavevectors.", "The remaining notes are on the crystal's structure and ground state.", "The magnetic order is undecided, since the lowest states are too close to rank with confidence.", "The gap depends on the order: in r²SCAN+U and on the same k-points, another state, with opposed spins and no net moment, has a gap that is 0.10 eV wider."]}, "run_times": {"this_property": ["Drawing of randomly displaced supercells: 2 s on 4 vCPUs (AMD EPYC).", "r²SCAN+U single point, 72 runs (spin-polarised): from 9 s (84 atoms, 2 k-points) to 30 s (105 atoms, 6 k-points) on 16 vCPUs (AMD EPYC), summing to 20 min.", "PBEsol+U single point (21 atoms, 50 k-points, spin-polarised): 14 s on 4 vCPUs (AMD EPYC).", "PBEsol+U single point (21 atoms, 162 k-points, spin-polarised): 10 s on 16 vCPUs (AMD EPYC).", "PBEsol+U relaxation (21 atoms, 50 k-points, spin-polarised, 6 steps): 10 s on 16 vCPUs (AMD EPYC).", "PBEsol+U single point with band energies, 2 runs (21 atoms, 162 k-points, spin-polarised): 11 s (bands at 10 k-points) and 13 s (bands at 42 k-points) on 16 vCPUs (AMD EPYC).", "PBEsol+U DFPT permittivity and Born charges with their ground state (21 atoms, 50 k-points, spin-polarised): 90 s on 16 vCPUs (AMD EPYC).", "phono3py and FourPhonon, phonon Boltzmann transport with three-phonon scattering and randomly sampled four-phonon processes, after a fit of force constants to given forces (21 atoms, 225 three-phonon q-points): 3.3 min on 16 vCPUs (Intel Xeon).", "Together these used 6.9 vCPU-hours."]}}